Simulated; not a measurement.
{"formula": "CaPuTiO6", "space_group": "P-31c", "property": "band gap", "method": {"name": "HSE06, without phonons or spin–orbit coupling", "program": "dft", "known_error": "We have no test on such magnets, and in our tests on four magnetic dioxides of actinides HSE06 missed the measured gap by 0.3 eV on average."}, "notes": ["The least direct gap is taken within one spin.", "HSE06 with spin–orbit coupling isn't set up here for magnets.", "Spin–orbit coupling, which is left out, splits a partly filled f shell, and may change this gap markedly.", "The remaining notes are on the crystal's structure and ground state.", "A partly filled 5f shell has several states in r²SCAN, and a calculation can end in one that is up to 0.1 eV per atom above the lowest, with another gap and another ranking of the magnetic orders.", "r²SCAN puts the filled 5f levels of plutonium too high and the empty ones too low, so the real gap may be much wider than r²SCAN's, as it was by 1.5 to 2 eV in our tests of three dioxides.", "The ground state's two gaps alone don't show whether spin–orbit coupling has inverted the bands.", "r²SCAN can choose the wrong magnetic order, or give one to a crystal that really has none."], "caution": "Some of these results are doubtful; see the notes after them.", "values": {"band_gap_eV": 2.49, "gap_type": "indirect", "valence_top_at": "Γ", "conduction_bottom_at": "M", "least_direct_gap_eV": 2.57, "least_direct_gap_at": "M", "band_gap_with_spin_orbit_eV": null}, "structure": {"cell": {"a": 5.361, "c": 9.793}, "sites": [["Ca", "2b", 0, 0, 0], ["Pu", "2c", "1/3", "2/3", 0.25], ["Ti", "2d", "2/3", "1/3", 0.25], ["O", "12i", 0.0122, 0.3722, 0.6413]], "relaxed_in": "r²SCAN", "starting_structure": "a calculated one from the Alexandria database"}, "ground_state": {"method": "r²SCAN", "program": "dft", "energy_above_hull_meV_per_atom": 90, "band_gap_eV": 0.77, "band_gap_with_spin_orbit_eV": 0.13, "magnetic_order": "ferromagnetic", "kind_of_order_is_decided_in_this_method": false}, "notes_on_the_results": {"notes": ["Both edges belong to the majority spin.", "HSE06's state is the lower of two that were found with the d or f orbitals filled differently, by 66 meV per atom.", "The remaining notes are on the crystal's structure and ground state.", "The ground state's moments on plutonium are the spins alone, without the orbital moments that spin–orbit coupling brings. The real moments on plutonium, and their order, may be quite different, or they may vanish.", "The magnetic order is undecided, since the lowest states are too close to rank with confidence.", "The gap depends on the order: in r²SCAN and on the same k-points, another state, with opposed spins and no net moment, has a gap that is 0.05 eV wider."]}, "run_times": {"this_property": ["HSE06 single point with band energies, 2 runs (18 atoms, 48 k-points, bands at 3 k-points, spin-polarised): 5.9 to 6.7 min each on 16 vCPUs (Intel Xeon).", "PBEsol+U single point, 2 runs (18 atoms, 12 k-points, spin-polarised): 17 to 24 s each on 4 vCPUs (Intel Xeon).", "PBEsol+U search for the lowest filling of the orbitals (18 atoms, 12 k-points, spin-polarised, light settings): 3.5 min on 4 vCPUs (Intel Xeon).", "Together these used 3.6 vCPU-hours."]}}